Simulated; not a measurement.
{"material": "amorphous C₅₆B₄₄ at 2.977 g/cm³", "nominal_atomic_percent": {"B": 44.0, "C": 56.0}, "how_its_cells_were_made": "Learned potentials (NEPs) cooled 6 melts of about 100 atoms (starting temperature 4000 to 4400 K) at 8.8 to 150 K/ps, at the stated density. Of several coolings of each, the amorphous one of lowest energy was annealed by the learned potential PET-MAD. The amorphous ones were 6 from NEP89. VASP, in r²SCAN+rVV10 without spin, then relaxed each glass's atoms at 0 K. Springs hindered gas molecules from forming while it was hot. The density is an input. So fast a quench leaves far more dangling bonds than a real film has, and the composition may really crystallise or unmix.", "cell": "Number 2 of 6. One cell's values scatter about the glass's.", "atoms_in_the_cell": {"B": 44, "C": 56}, "structure": {"method": "A learned potential's quench, last relaxed in r²SCAN+rVV10 by our DFT code.", "cubic_cell_side_angstrom": 8.62, "positions_angstrom": {"B": [[7.77, 8.59, 0.36], [1.82, 8.37, 0.75], [4.87, 3.91, 7.98], [1.22, 1.98, 7.1], [6.15, 1.53, 3.57], [2.28, 5.67, 0.16], [1.93, 8.36, 3.56], [4.11, 4.74, 5.24], [6.4, 5.66, 2.58], [7.04, 4.82, 1.26], [3.66, 4.81, 0.62], [4.8, 0.72, 1.13], [4.92, 8.18, 3.22], [1.13, 4.4, 5.5], [6.63, 4.15, 4.78], [6.4, 5.8, 8.2], [2.63, 2.71, 4.45], [8.31, 1.4, 2.72], [3.6, 2.68, 2.92], [0.84, 6.14, 5.69], [7.97, 2.64, 0.28], [2.36, 0.74, 2.1], [6.07, 2.62, 8.29], [6.17, 2.82, 2.29], [0.59, 5.73, 2.49], [7.23, 0.28, 1.96], [0.92, 4.79, 8.28], [0.84, 6.23, 0.71], [7.85, 4.74, 2.85], [5.34, 6.86, 0.22], [2.64, 3.37, 6.92], [2.29, 6.22, 1.83], [3.42, 6.66, 4.6], [6.92, 6.21, 5.89], [4.42, 1.87, 4.56], [1.02, 1.55, 1.6], [6.08, 7.51, 7.34], [2.8, 1.89, 7.75], [3.99, 4.44, 2.21], [2.28, 3.74, 2.57], [2.17, 5.48, 4.56], [5.38, 8.2, 5.03], [0.08, 8.47, 3.51], [8.34, 3.42, 6.35]], "C": [[0.45, 7.72, 0.02], [1.61, 2.97, 1.36], [8.35, 2.23, 7.42], [8.18, 1.3, 1.11], [5.49, 1.16, 8.35], [3.11, 8.05, 8.42], [1.93, 5.15, 3.06], [2.94, 8.19, 4.72], [8.57, 4.91, 1.23], [2.82, 2.44, 0.61], [3.67, 7.18, 2.02], [6.67, 0.33, 4.84], [6.53, 6.39, 1.16], [8.6, 0.17, 6.2], [3.35, 0.37, 7.22], [6.71, 0.24, 7.85], [5.58, 7.0, 5.94], [7.35, 5.28, 7.05], [7.5, 7.42, 1.39], [1.25, 0.99, 5.91], [3.56, 1.65, 1.66], [5.0, 5.3, 3.06], [4.25, 7.81, 0.75], [8.32, 7.26, 2.56], [5.19, 2.02, 6.08], [1.72, 7.26, 6.63], [5.2, 4.29, 4.23], [7.57, 1.07, 6.83], [3.88, 6.11, 7.16], [2.38, 8.56, 6.04], [3.44, 3.34, 8.19], [5.7, 3.26, 6.85], [0.32, 3.22, 4.86], [0.51, 3.66, 0.65], [6.81, 4.03, 6.3], [0.26, 5.0, 6.9], [7.99, 8.21, 4.91], [7.35, 2.43, 3.21], [4.72, 5.48, 8.2], [7.84, 3.63, 3.92], [1.27, 1.95, 4.63], [4.33, 6.14, 5.84], [7.77, 6.25, 3.45], [2.76, 3.92, 5.48], [5.05, 2.96, 3.43], [8.05, 6.64, 4.9], [4.54, 1.14, 7.18], [4.19, 0.3, 4.37], [2.69, 6.71, 7.65], [2.37, 7.8, 2.21], [5.82, 0.52, 2.39], [6.36, 3.44, 0.88], [4.37, 6.67, 3.27], [0.57, 7.83, 7.23], [6.49, 1.24, 5.85], [1.11, 1.09, 3.35]]}}, "density": {"method": "It's an input.", "g_per_cm3": 2.98}, "pressure": {"method": "The static pressure at that density, in r²SCAN+rVV10 by our DFT code.", "known_error": "It was within 1.5 GPa of VASP's in 19 films. It depends on the quench, and isn't a prediction of a deposited film's stress.", "caution": "Some of these results are doubtful; see the notes after them.", "gpa": 19.0, "notes_on_the_results": {"caution": ["At this density the quenched network is strongly compressed, so the values below aren't those of a film that is free of stress."]}}, "thermal_conductivity": {"method": "Calculated by the harmonic theory of Allen and Feldman, in r²SCAN+rVV10 without spin, by our plane-wave PAW DFT code. That relaxed the cell's atoms again at its volume, to 0.003 eV/Å, and found its force constants by perturbation theory, at 500 eV and the k-point (¼, ¼, ¼). They were interpolated to 4×4×4 wavevectors. The long-ranged forces of the Born charges are left out in this cell, where the filled and empty levels at that k-point, which may be a defect's, lie within 0.5 eV, and the levels there are smeared by 0.05 eV. A mode's diffusivity sums its couplings to the others by the heat flux, and we gave that sum's delta function a Gaussian's standard deviation of 2.6 meV, which is four spacings of the lower half of the modes. The modes have Bose–Einstein statistics, and the structure is frozen at every temperature. Anharmonicity, the long free paths of sound waves, any electrons' heat and a film's interfaces are left out.", "known_error": "It failed its check, and can read far too low. For 17 films of silicon nitride, silicon and carbon at room temperature, it gave a median 0.7 of the measured value, and 0.4 to 1.0 for eight in ten. It told them apart no better than one constant does. Hydrogenated silicon came out at a third of the measured value, and a bulk diamond-like carbon at under a tenth. Three carbon films read 0.8 to 1.5 at room temperature, and 0.4 to 0.9 at 100 K.", "cautions": ["Some of these results are doubtful; see the notes after them."], "at_300_k_w_per_m_k": 1.97, "along_x_y_and_z_at_300_k_w_per_m_k": [1.98, 1.88, 2.06], "by_temperature_w_per_m_k": {"100 K": 0.437, "150 K": 0.861, "200 K": 1.29, "250 K": 1.66, "300 K": 1.97, "400 K": 2.43, "500 K": 2.72, "600 K": 2.9}, "notes_on_the_results": {"cautions": ["In this cell, halving or doubling the Gaussian changes the value at 100 K by 31%."]}}, "run_times": ["r²SCAN+rVV10 relaxation, perturbation theory and Allen–Feldman sums in our DFT code (100 atoms): 248 s on 16 vCPUs (AMD EPYC)."]}